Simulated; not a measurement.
{"formula": "UPdIn", "space_group": "P-62m", "property": "plasma frequency and Fermi velocity", "method": {"name": "r²SCAN", "program": "The DFT code and BoltzTraP2 26.3.1", "known_error": "In our tests on 28 metals, its plasma frequencies missed the measured ones by 13% in the median and were mostly too high, most of all in the magnets Fe and FeSn, at 1.7 and 2.6 times the measured."}, "notes": ["BoltzTraP2 interpolated the bands from 1586 irreducible k-points. The sums over the Fermi surface are at 300 K, without spin–orbit coupling. The plasma frequency is Drude's, unscreened. All electrons are taken to have one mean free path λ, which isn't calculated. Correlations that make electrons heavier are left out.", "In reality an actinide's 5f bands are much changed by spin–orbit coupling and by correlation, which are left out, so these figures are only a rough guide wherever those bands reach the Fermi level.", "These are the figures of the magnetic order that is given, and can change much with that order.", "The remaining notes are on the crystal's structure and ground state.", "A partly filled 5f shell has several states in r²SCAN, and a calculation can end in one that is up to 0.1 eV per atom above the lowest, with another gap and another ranking of the magnetic orders. In our tests, r²SCAN's volumes for metals with moments on uranium ran from 4% too small to 7% too large.", "DFT can miss strong correlation in the 5f bands of uranium, so the real states at the Fermi level may be quite different.", "r²SCAN can give a metal moments that are too large, or that the real one lacks, and can choose the wrong order."], "caution": "The crystal's structure or ground state is in some doubt; see the notes after the results.", "structure": {"cell": {"a": 7.533, "c": 4.12}, "sites": [["U", "3f", 0.4169, 0, 0], ["Pd", "1a", 0, 0, 0], ["Pd", "2d", "1/3", "2/3", 0.5], ["In", "3g", 0.7515, 0, 0.5]], "relaxed_in": "r²SCAN", "starting_structure": "a calculated one from the Materials Project"}, "values": {"plasma_frequency_eV": 1.46, "rms_fermi_velocity_1e5_m_per_s": 1.72, "resistivity_times_mean_free_path_1e-16_ohm_m2": 45.9, "lowest_plasma_frequency_eV": 1.42, "highest_plasma_frequency_eV": 1.53, "resistivity_times_mean_free_path_along_best_axis_1e-16_ohm_m2": 45.5, "resistivity_times_mean_free_path_along_worst_axis_1e-16_ohm_m2": 46.6}, "ground_state": {"method": "r²SCAN", "program": "dft", "energy_above_hull_meV_per_atom": 0, "magnetic_order": "antiferromagnetic"}, "notes_on_the_results": {"notes": ["The plasma frequency is 1.42 eV in the ab plane and 1.53 along c, with a root mean square of 1.46. On their own k-mesh, these sums have 0.62 states per eV and atom at the Fermi level.", "The resistivity times λ is 45.5 × 10⁻¹⁶ Ω m² in the ab plane and 46.6 along c, with a harmonic mean of 45.9.", "The remaining notes are on the crystal's structure and ground state.", "The ground state's moments on uranium are the spins alone, without the orbital moments that spin–orbit coupling brings. The real moments on uranium, and their order, may be quite different, and in many such metals they vanish.", "In its magnetic order, a distortion shifts atoms by up to 0.01 Å, which is averaged out in the structure that is given.", "Spin–orbit coupling takes the ground state's density of states at the Fermi level from 0.73 to 0.88 per eV per atom. So large a change may come from a sharp peak, and is then unreliable."]}, "run_times": {"this_property": ["r²SCAN single point with band energies, 14 runs (18 atoms, 240 k-points, spin-polarised): from 4.8 min (bands at 38 k-points) to 21 min (bands at 317 k-points) on 16 vCPUs (AMD EPYC), summing to 3.0 h.", "BoltzTraP2, band interpolation and Boltzmann transport, 5 runs (18 atoms, 28 bands): from 5 s (231 irreducible k-points) to 33 s (1,586 irreducible k-points) on 4 vCPUs, summing to 65 s.", "Together these used 48 vCPU-hours."]}}